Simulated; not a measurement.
{"formula": "CuAlSe2", "space_group": "P-4m2", "property": "barrier to an ion's migration", "of": {"ion": "Cu", "charge": 1, "mechanism": "vacancy", "path": "the easiest"}, "method": {"name": "r²SCAN+rVV10 in a supercell, on paths from nudged elastic bands in the learned potential PET-MAD", "program": "The DFT code, with UPET 0.3.1 and ASE 3.30 for the paths", "known_error": "For vacancies of singly charged cations in eleven crystals in our tests, plain r²SCAN missed measured barriers by 0.1 eV on average, and at worst by 0.3 eV."}, "notes": ["The barrier is the least energy, above the lowest form of one isolated vacancy, at which the hops that were found join into an endless path. The energy to make the vacancy, its binding to other defects, and zero-point motion are left out.", "The supercell has 64 atoms and repeats every 11.4 Å, with the crystal's lattice held. The vacancy is made by removing Cu⁺, against a uniform background charge, so no polaron goes with it.", "The potential's own figures and the size corrections come from structures that the learned potential PET-MAD relaxed and DFT didn't. The potential was trained on r²SCAN, and has no notion of charge.", "Each energy has its own size correction, for the strain between the defect and its periodic copies, which the potential finds in a cell of 256 atoms. By a sum over point charges, the charge's interaction with its copies makes the barrier too high by about 0.4 eV divided by the static permittivity, which wasn't calculated.", "The search follows a limited number of forms and hops, and can miss a lower path.", "Fixed settings of the search for hops, unless a run says otherwise: BFGS relaxes the defect's forms to 0.015 eV/Å or for 150 steps, whichever comes first. Each hop is first relaxed halfway along, in up to 5 of the roomiest ways past the atoms in between. Only hops that may bear on a barrier, and a few more, get a band, by one of those ways. Another way gets one only if its middle lies below that band's top, so a lower way can be missed. A band starts with 5 to 9 images between its ends, and has springs of 1 eV/Å² and the improved tangent. FIRE moves it to 0.3 eV/Å or for 25 steps, and then, with its top image climbing and looser limits for the others, to 0.04 eV/Å or for 80 steps. A band that passes a resting place is split there. A top image that hasn't settled is then moved on its own, by BFGS. A hop is given up if its ends relax to other places, if over 0.12 eV/Å is left on its top image, or if an atom jumps over 2.2 Å between images. In a larger cell BFGS relaxes each form and saddle to 0.01 eV/Å or for 110 steps, with a saddle kept from moving along its unstable mode, or along its band if none is found. It counts as lost there if its fastest atom's distance to one of its 4 nearest neighbours changes by over 0.3 Å. Any band still running 120 minutes into the search is stopped, and so is any relaxation at 180 minutes.", "Fixed settings of the denser bands in PET-MAD: up to 12 hops that still have no saddle, and may decide the easiest path or the barrier that was asked for, get such bands from two starts, and keep the lower. Those have 7 to 35 images between their ends, whatever number the run has set, and springs of 5 eV/Å². FIRE moves them whole for up to 250 steps, and only then do their top images climb, by BFGS. They are given up 220 minutes into the search, and in this potential the search's other two limits on time are 180 minutes longer than usual.", "Fixed settings of DFT's correction of a hop: it takes up to 10 quasi-Newton steps, which start from the potential's force constants and move no atom over 0.2 Å. They end once the next is predicted to change the energy by under 0.02 eV, or 0.06 after the last that is allowed, and that change is added. A saddle whose first forces reach 0.15 eV/Å (rms) is also tested by a step off it, if any step is left.", "The remaining notes are on the crystal's structure and ground state.", "r²SCAN+rVV10 puts Cu's and Ag's filled d levels too high, so such a compound's gap is typically 0.6 to 1.1 eV too narrow, and can close."], "caution": "Some of these results are doubtful; see the notes after them.", "values": {"barrier_eV": 0.62, "path_crosses_the_crystal": "along c", "hops_calculated_in_DFT": [{"between": "two Cu sites", "length_Å": 5.69, "direction": "along c", "saddle_above_the_lowest_form_eV": 0.62}], "neighbours_of_the_moving_ion": {"at_the_limiting_saddle": "2 Se at 2.24 Å and 4 Al at 3.07 Å", "nearest_other_atom_there": "Se at 3.31 Å", "nearest_Se_there_had_they_not_moved": "1.94 Å", "nearest_Se_when_it_is_on_its_lattice_site": "4 at 2.46 Å"}, "size_correction_in_the_barrier_eV": 0.0, "by_the_learned_potential_alone": {"barrier_eV": 0.65, "energies_along_the_limiting_hop_without_size_correction_eV": [0.0, 0.15, 0.51, 0.65, 0.32, 0.12, 0.31, 0.65, 0.52, 0.17, 0.0], "limiting_hop_bows_by_Å": 0.0}}, "structure": {"cell": {"a": 3.868, "c": 5.691}, "sites": [["Cu", "1a", 0, 0, 0], ["Al", "1b", 0.5, 0.5, 0], ["Se", "2g", 0, 0.5, 0.2667]], "relaxed_in": "r²SCAN+rVV10", "starting_structure": "a calculated one from the Alexandria database"}, "ground_state": {"method": "r²SCAN+rVV10", "program": "dft", "energy_above_hull_meV_per_atom": 100, "magnetic_order": "none"}, "notes_on_the_results": {"notes": ["The path passes a resting place that DFT didn't calculate, and that the potential, on a structure that it alone relaxed, puts within 0.12 eV of the lowest form. If DFT had it lower than that form, the barrier would be higher by the difference. For the vacancy, DFT's energy is that of a structure which the potential relaxed and DFT didn't, since DFT's forces on it were already small. The search tries no hop longer than 6.3 Å, and the 0.62 eV hop is nearly that long, so it may have missed a lower path.", "In the potential, and before any correction for the cell's size, the limiting hop has a resting place on the way, 0.53 eV below the saddle.", "On the potential's vacancy and saddle, r²SCAN+rVV10 found forces of 0.04 eV/Å (rms). Relaxing the saddle in r²SCAN+rVV10 moved atoms by up to 0.08 Å. That took 1 step for the saddle.", "Of 3 candidate hops, the potential has a finished band for each. With no correction for the cell's size, it has the limiting hop's top at 0.65 eV. The lowest hops that this calculation left to the potential are one of 3.87 Å along a, with its top at 0.92 eV by a path that bows 2.5 Å; one of 5.47 Å along ⟨110⟩, at 1.10 eV by a path that bows 2.8 Å.", "Joining hops into one network in all three directions takes 0.79 eV, by a calculation that rests partly on structures which only the potential relaxed. As the potential relaxes it, the path of the 0.79 eV hop bows 2.5 Å, so there may be other ways between its ends, which weren't followed.", "To the potential this lattice is squeezed, with a mean pressure of 0.8 GPa, which can shift its own values.", "In the supercell the potential has 0.65 eV for the saddle that limits its own easiest path, and on the same structures, with no atom moved, a second potential, PET-OMat, has 0.55 eV.", "The remaining notes are on the crystal's structure and ground state.", "The crystal lies 100 meV per atom above another structure of this formula, a measured one (COD 1542202) in space group I-42d."]}, "run_times": {"this_property": ["The learned potential PET-MAD, relaxations and nudged elastic bands for a vacancy's hops, then single points of the smaller cell in PET-OMat (63 atoms, at least 3 paths, minima and saddles relaxed again with 255 atoms): 6.2 min on 16 vCPUs (AMD EPYC).", "The learned potential PET-MAD, finite-difference Hessian to precondition DFT's steps, 2 runs (63 atoms): 47 to 48 s each on 4 vCPUs (AMD EPYC).", "r²SCAN+rVV10 single point, 3 runs (63 atoms, 1 k-point, charged cell): 39 to 63 s each on 4 vCPUs (Intel Xeon), summing to 2.7 min.", "Together these used 1.9 vCPU-hours."]}}